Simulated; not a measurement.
{"formula": "SiTe2", "space_group": "P-3m1", "property": "Bader charges", "method": {"name": "r²SCAN+rVV10, with Bader's analysis of the density", "program": "our DFT code", "known_error": "In our tests on over 100 crystals, our DFT code's and VASP's mean charges of an element differed by 0.01 e in the median, and by about 0.3 e at most, in perchlorates, where our DFT code's match a calculation with all the electrons."}, "notes": ["A Bader charge is not an oxidation state: in a salt it's usually smaller, and in an alloy it also counts how the atoms share the space.", "Our own script averages the atoms' charges, and gives any maximum of the density on a bond between two like atoms of a non-metal or metalloid to those atoms.", "Electrons between the atoms, as in an electride, count as an atom's unless the density has a maximum there.", "The values leave out spin–orbit coupling.", "The remaining notes are on the crystal's structure and ground state.", "A real form can lie above another if it is made at high pressure or temperature. DFT can also misrank two forms, as r²SCAN puts rutile above anatase, and hcp Co above bcc."], "structure": {"cell": {"a": 3.788, "c": 6.74}, "sites": [["Si", "1a", 0, 0, 0], ["Te", "2d", "1/3", "2/3", 0.2386]], "relaxed_in": "r²SCAN+rVV10", "starting_structure": "a calculated one from the Materials Project"}, "values": {"mean_charges_e": {"Si": 0.74, "Te": -0.37}, "mean_basin_volumes_Å3": {"Si": 13.9, "Te": 34.9}}, "ground_state": {"method": "r²SCAN+rVV10", "program": "our DFT code", "energy_above_hull_meV_per_atom": 122, "magnetic_order": "none"}, "notes_on_the_results": {"notes": ["The remaining notes are on the crystal's structure and ground state.", "The crystal lies 122 meV per atom above another structure of this formula, one built by analogy with a form of SiS₂, in space group P2_1/c, whose strongest bonds, judged by their lengths, form a three-dimensional network."]}, "run_times": {"this_property": ["Our DFT code, r²SCAN+rVV10 single point with Bader charges (3 atoms, 3,000 k-points): 18 s on 4 vCPUs (Intel Xeon)."]}}